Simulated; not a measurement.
{"formula": "Sr3AuGa3Ge2", "space_group": "P-62m", "property": "Bader charges", "method": {"name": "r²SCAN, with Bader's analysis of the density", "program": "our DFT code", "known_error": "In our tests on over 100 crystals, our DFT code's and VASP's mean charges of an element differed by 0.01 e in the median, and by about 0.3 e at most, in perchlorates, where our DFT code's match a calculation with all the electrons."}, "notes": ["A Bader charge is not an oxidation state: in a salt it's usually smaller, and in an alloy it also counts how the atoms share the space.", "Our own script averages the atoms' charges, and gives any maximum of the density on a bond between two like atoms of a non-metal or metalloid to those atoms.", "Electrons between the atoms, as in an electride, count as an atom's unless the density has a maximum there.", "The values leave out spin–orbit coupling."], "structure": {"cell": {"a": 7.328, "c": 4.553}, "sites": [["Sr", "3f", 0.4217, 0, 0], ["Au", "1a", 0, 0, 0], ["Ga", "3g", 0.7643, 0, 0.5], ["Ge", "2d", "1/3", "2/3", 0.5]], "relaxed_in": "r²SCAN", "starting_structure": "a calculated one from the Alexandria database"}, "values": {"mean_charges_e": {"Sr": 1.33, "Au": -1.22, "Ga": -0.06, "Ge": -1.29}, "mean_basin_volumes_Å3": {"Sr": 18.8, "Au": 28.6, "Ga": 21.9, "Ge": 30.6}}, "ground_state": {"method": "r²SCAN", "program": "our DFT code", "energy_above_hull_meV_per_atom": 114, "magnetic_order": "none"}, "run_times": {"this_property": ["Our DFT code, r²SCAN single point with Bader charges (9 atoms, 539 k-points): 27 s on 4 vCPUs (AMD EPYC)."]}}